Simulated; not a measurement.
{"formula": "Ag2ZnGa6", "space_group": "C2/m", "property": "electric field gradients and quadrupole couplings", "method": {"name": "r²SCAN", "program": "dft", "known_error": "In our tests on 74 crystals, 83 quadrupole couplings of various elements lay typically 10% from the measured ones, and within 25% four times in five, though small ones can be far off."}, "notes": ["The gradients are for atoms at rest. Vzz is the tensor's principal value of largest size. A coupling is the size of eQVzz/h, for the isotope's tabulated quadrupole moment Q (Stone, IAEA, INDC(NDS)-0833, 2021). A site's number counts its element's sites in the structure's order."], "caution": "Some of these results are doubtful; see the notes after them.", "structure": {"cell": {"a": 13.441, "b": 2.866, "c": 8.38, "beta": 98.82}, "sites": [["Ag", "4i", 0.4428, 0, 0.2652], ["Zn", "2a", 0, 0, 0], ["Ga", "4i", 0.1162, 0, 0.3224], ["Ga", "4i", 0.2066, 0, 0.633], ["Ga", "4i", 0.3256, 0, 0.9487]], "relaxed_in": "r²SCAN", "starting_structure": "a calculated one from the Alexandria database"}, "values": {"sites": {"Ag": {"Vzz_1e21_V_per_m2": 3.63, "asymmetry": 0.02}, "Zn": {"Vzz_1e21_V_per_m2": 1.82, "asymmetry": 0.79, "isotope": "67Zn", "quadrupole_coupling_size_MHz": 5.38, "highest_NQR_line_MHz": 1.47}, "Ga1": {"Vzz_1e21_V_per_m2": -4.76, "asymmetry": 0.41, "Vzz_axis": "at 47° to its shortest bond (to Ga)", "isotope": "69Ga", "quadrupole_coupling_size_MHz": 19.7, "highest_NQR_line_MHz": 10.1}, "Ga2": {"Vzz_1e21_V_per_m2": -3.0, "asymmetry": 0.03, "Vzz_axis": "at 66° to its shortest bond (to Ga)", "isotope": "69Ga", "quadrupole_coupling_size_MHz": 12.4, "highest_NQR_line_MHz": 6.19}, "Ga3": {"Vzz_1e21_V_per_m2": -2.92, "asymmetry": 0.22, "Vzz_axis": "along a", "isotope": "69Ga", "quadrupole_coupling_size_MHz": 12.1, "highest_NQR_line_MHz": 6.09}}}, "ground_state": {"method": "r²SCAN", "program": "dft", "energy_above_hull_meV_per_atom": 94, "magnetic_order": "none"}, "notes_on_the_results": {"notes": ["At Ga2, a coarser mesh of k-points changes the gradient by 5%.", "By Löwdin's projections, Ga1's p orbital along the axis of Vzz holds 0.85 electrons, and the two across it 0.65 each on average; Ga2's p orbital along the axis of Vzz holds 0.74 electrons, and the two across it 0.63 each on average; Ga3's p orbital along the axis of Vzz holds 0.84 electrons, and the two across it 0.67 each on average. These counts move charge from anions to cations, so they compare only between sites with like neighbours, and to about 0.03 electron. In our tests an imbalance of under 0.2 electron followed the gradient poorly.", "At Ag and Zn, a coarser mesh of k-points may change the gradient by up to a quarter, or by 0.04 × 10²¹ V/m² where it is small.", "The remaining notes are on the crystal's structure and ground state.", "The crystal's relaxation moved far from the starting structure."]}, "run_times": {"this_property": ["r²SCAN single point with electric field gradients, 2 runs (9 atoms): 21 s (1,344 k-points) and 38 s (2,700 k-points) on 16 vCPUs (AMD EPYC).", "r²SCAN single point (9 atoms, 648 k-points): 18 s on 16 vCPUs (AMD EPYC).", "Together these used 21 vCPU-minutes."]}}